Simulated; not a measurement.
{"formula": "Ca2MgRh2In3", "space_group": "Cm", "property": "optical response and colour of a metal", "method": {"name": "r²SCAN", "program": "dft", "known_error": "In our tests on 21 metals, its reflectance near 633 nm missed the measured one by 4 percentage points in the median, but by 19 to 28 in copper, TiN and AuAl₂, and in an earlier test by 38 in VN."}, "notes": ["The spectrum is that of independent particles, without local fields or spin–orbit coupling. The free electrons' damping isn't calculated, but taken as 0.1 eV. The transitions between bands are smeared by 0.1 eV, and their lifetimes, which would smooth peaks and dips, are left out.", "A reflectance is a flat surface's at normal incidence, and the colour is that of its mirror reflection in daylight. They and ε are means over polarisations. The film is free-standing and has that mean ε, and the sunlight is AM1.5G. The sphere is far smaller than the wavelength, and a value for a range is a mean over photon energy. The dip is the lowest clear local minimum from 390 to 750 nm, and its place is only rough.", "The lowest plasmon is taken as the first energy at which ε₁ rises through zero with an ε₂ under 2, or under 5 if that zero is sharp. The strongest peak of energy loss can lie far higher. Over 8 eV ε₁ often grazes zero, so the plasmon can be many eV wide, and another zero could have counted. Its energy hasn't been tested against measurement."], "values": {"unscreened_plasma_energy_of_free_electrons_eV": 4.06, "least_unscreened_plasma_energy_over_polarisations_eV": 2.15, "polarisation_of_plasmon_and_onset": "in the direction in which the crystal conducts best", "lowest_plasmon_eV": 11.65, "interband_onset_eV": null, "reflectance_percent": {"450 nm": 48, "550 nm": 53, "633 nm": 59, "650 nm": 59}, "permittivity_at_633_nm": {"ε1": -6.3, "ε2": 13}, "dip_in_reflectance": {"wavelength_nm": 450, "reflectance_percent": 48}, "interband_ε2": {"0.5 eV": 69, "0.75 eV": 46, "1 eV": 31, "1.25 eV": 25, "1.5 eV": 19, "2 eV": 12, "3 eV": 11, "5 eV": 4.6}, "plasmonic_quality_−ε1/ε2_at_633_nm": 0.48, "colour_CIELAB": {"L*": 78, "a*": 2, "b*": 6, "C*": 6}, "sunlight_absorbed_by_an_opaque_piece_percent": 38, "daylight_through_a_10_nm_film_percent": 35, "width_of_hyperbolic_range_eV": 0.0, "absorption_of_a_small_sphere_in_water_um2_per_um3": {"400 to 700 nm": 22, "700 to 1350 nm": 5.6}, "mean_interband_ε2_from_800_to_2500_nm": 36}, "structure": {"cell": {"a": 10.409, "b": 4.272, "c": 7.973, "beta": 90.45}, "sites": [["Ca", "2a", 0, 0, 0], ["Ca", "2a", 0.1243, 0, 0.5038], ["Mg", "2a", 0.4049, 0, 0.3088], ["Rh", "2a", 0.2814, 0, 0.9997], ["Rh", "2a", 0.8423, 0, 0.5055], ["In", "2a", 0.4156, 0, 0.6969], ["In", "2a", 0.7133, 0, 0.2027], ["In", "2a", 0.7109, 0, 0.8069]], "relaxed_in": "r²SCAN", "starting_structure": "a calculated one from the Open Quantum Materials Database"}, "ground_state": {"method": "r²SCAN", "program": "dft", "energy_above_hull_meV_per_atom": 12, "magnetic_order": "none"}, "notes_on_the_results": {"notes": ["The free electrons' plasma energy is 4.06 eV (4.8 along b, 4.7 nearly perpendicular to the ab plane and 2.1 at 3° from a). The plasmon is given for light polarised in the direction in which the crystal conducts best. That polarisation's ε₁ first rises through zero at 5.60 eV, but with an ε₂ of 3.8 that is too damped to count as a plasmon. With such a loss a zero counts only if its width is under a fifth of its energy, and this one's width is 1.94 eV. The lowest zero that is sharp, or has little loss, is the plasmon at 11.65 eV.", "For light polarised in the direction in which the crystal conducts best, the ε₂ of the transitions between bands is already over 1 at 0.3 eV, the lowest energy that is looked at, so no onset is given. A clear window, in which it stays under 1 just above the plasmon, is looked for only where the plasmon lies under 5 eV.", "At 633 nm, by axis, ε is −13 + 17i along b, −7.1 + 9.3i at 3° from c and 0.96 + 13i nearly perpendicular to the bc plane. Depending on the polarisation, the reflectance runs from 46 to 69%, a contrast of 23 points.", "The absorption of a small sphere of it in water has no strong, clear peak between 0.5 and 5 eV, but rises to 84 μm² per μm³ by 5 eV. The sphere's plasmon needs ε₁ near −3.5 and a small ε₂.", "From 1.87 eV to 3.30 eV, ε₁ is negative for one polarisation and positive for another, and that is the widest of several such stretches. But to count as hyperbolic it has to be larger in size than ε₂ in both, and no such range is 0.05 eV wide. Within that stretch it comes nearest at 2.88 eV, where ε is −4.7 + 8.1i along b and 2.1 + 9.0i at 13° from c."]}, "run_times": {"this_property": ["r²SCAN single point with independent-particle optics (8 atoms, 360 k-points, 124 bands, k·p interpolation between the k-points): 3.4 min on 4 vCPUs (AMD EPYC)."]}}